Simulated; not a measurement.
{"material": "amorphous SiO₂/largely crystalline HfO₂ with an oxide layer of 75% P and 25% Sr", "family": "dipole layers between amorphous silica and largely crystalline hafnia", "design": {"dopant": "Sr", "codopant": "P", "share": 75}, "added_cations_1e14_per_cm2": {"P": 5.44, "Sr": 1.81}, "method": "Learned potentials made this structure. NEP89 quenched the two films, and PET-MAD relaxed them, and then, with every mass set to 25 u, melted the middle of the stack at 5000 K, held it at 3200 K for 4.5 ps, cooled it to 1400 K in 9 ps and then to 100 K, and relaxed it. r²SCAN at 500 eV (PAW, Γ point, dipole correction) then relaxed it for up to 12 steps, towards 0.12 eV/Å. Atoms tagged 0 stayed where the potentials put them, and those tagged 2 moved as one body. The undoped stacks' and crystalline oxides' values were calculated beforehand in the DFT code, with the same PAW files. A threshold shift is the vacuum step of a blank, which is the same stack with a layer of HfO₂, less this stack's. In trials with P alone, no chain of bonds joined the silica to the hafnia in 3 of 16 cells. The shift of such a cell is that of two separate faces with the oxide between them, and not of a bonded gate stack.", "check_against_measurements": "This method missed its check: for six elements, differences between mean shifts were 0.32 V off, where 0.25 was allowed and predicting no change gives 0.44. That supports a large change's direction, and not its size. The other quantities are unchecked. No measured shift was compared for P. Measured with Sr alone, in other stacks: the most negative of five caps of unknown dose (Kirsch et al., Applied Physics Letters, 2008), whose shifts were 0.25 to 0.6 V in size (Sivasubramani et al., VLSI Symposium 2007).", "limits": "There is no silicon channel, gate metal or fixed charge, and the layer was put at the interface by hand. The potentials have no explicit long-range electrostatics. PET-MAD's energies favour large dipoles more than r²SCAN's do, so it probably exaggerates differences between layers. The slab's free faces can set its gap. The melt's height is fixed by an assumed volume for each oxide, which the added thickness mostly repeats.", "note": "This is one small glass. Its step scatters from glass to glass by 0.6 to 1.2 V, depending on the layer, so only the mean of many is a prediction. A state's shares are as the DFT code divides it among the atoms, and another division would give other shares.", "zero_of_the_shifts": "The blank only adds HfO₂ to HfO₂, which should shift nothing, yet its vacuum step lies 0.26 ± 0.05 V from that of the stack with no layer, for an unknown cause. So the zero of these shifts is unsure by about that much, and those from the blank were mostly more negative than the measured ones.", "threshold_shift_of_all_cells_V": {"mean": -0.526, "standard_error": 0.096, "cells": 126, "mean_from_the_stack_with_no_layer": -0.262}, "r2SCAN": {"vacuum_step_hafnia_less_silica_eV": -0.374, "slab_gap_eV": 3.735, "highest_filled_state_shares": {"O": 0.94, "Si": 0.04, "Hf": 0.0, "P": 0.01, "Sr": 0.01}, "lowest_empty_state_shares": {"O": 0.61, "Si": 0.38, "Hf": 0.0, "P": 0.0, "Sr": 0.0}, "threshold_shift_V": -1.451, "largest_force_left_eV_per_angstrom": 0.726, "dopants": {"P": {"effective_coordination_number": 3.86, "oxygen_bond_angstrom": 1.536, "share_of_its_oxygens_on_Si": 0.23, "share_of_its_oxygens_on_Hf": 0.5}, "Sr": {"effective_coordination_number": 4.7, "oxygen_bond_angstrom": 2.43, "share_of_its_oxygens_on_Si": 0.4, "share_of_its_oxygens_on_Hf": 0.3}}, "Si_O_Si_bridges": 44, "oxygens_on_one_Si": 8, "O_O_bonds": 0}, "structure_from_the_learned_potentials": {"cell_angstrom": [10.5, 10.5, 30.0], "elements": "O Si O O O O O O Si Si O O O Si O O O Si O O Si O O O Si Si O Si Si Si Si O O O O O O Si Si O Si O Si O O O O O Si Si O O O Si O O O Si O O Si O Si O O Si Si O O O O O Hf O O O Hf O O O O O O O O O Hf O Hf O O O O O O O Hf O O O O O Hf O Hf O O O Hf O Hf Hf Hf O O O Hf O Hf Hf O O O Hf Hf O Hf O Hf O O Hf O O O Hf O Hf Hf Hf O Hf O O O O O O O P O O O O O O P Sr O O O P P P Sr O P O O", "tags": "1100001100011111010100011011000110001000100101011100010010010101011010002121112222112222121221221112211112122222121211112112212221221111121221111111111111111111111111111", "positions_angstrom": [[9.979, 3.884, 12.279], [0.722, 1.202, 9.36], [7.84, 9.416, 5.71], [8.157, 5.403, 7.5], [1.144, 0.239, 5.957], [3.814, 4.537, 5.698], [6.883, 9.715, 10.667], [7.65, 0.911, 8.73], [5.002, 1.686, 6.232], [2.759, 5.348, 6.66], [5.724, 2.92, 5.487], [3.644, 2.291, 11.224], [5.694, 9.375, 13.183], [4.594, 0.058, 13.49], [5.362, 1.383, 12.974], [5.514, 7.762, 11.167], [7.448, 3.324, 9.008], [9.33, 5.129, 11.457], [1.737, 1.59, 8.079], [3.351, 10.387, 12.353], [8.158, 5.497, 5.872], [0.932, 2.723, 5.759], [3.029, 6.828, 6.079], [9.35, 4.931, 9.851], [9.554, 8.141, 11.783], [9.995, 9.21, 8.762], [9.566, 8.584, 10.172], [0.013, 2.348, 12.138], [6.322, 9.556, 6.276], [4.019, 7.942, 6.694], [8.679, 4.283, 8.55], [5.127, 5.531, 10.08], [9.987, 6.538, 11.83], [1.177, 5.092, 6.559], [6.14, 9.698, 7.894], [0.122, 8.522, 5.714], [1.538, 1.969, 12.528], [4.744, 5.787, 8.556], [5.435, 4.437, 5.941], [9.903, 0.354, 8.812], [4.66, 6.402, 11.417], [5.652, 0.36, 5.616], [0.051, 3.935, 6.337], [3.152, 6.597, 11.681], [9.838, 3.474, 7.732], [5.872, 1.639, 10.3], [8.956, 8.503, 7.75], [1.82, 0.467, 10.331], [2.57, 1.12, 11.615], [6.522, 2.082, 8.908], [4.578, 7.365, 8.131], [5.369, 8.294, 5.862], [9.338, 4.465, 5.383], [6.515, 8.709, 11.959], [8.583, 6.984, 5.472], [2.973, 9.179, 6.604], [10.444, 2.148, 10.486], [1.333, 9.26, 6.561], [5.412, 1.902, 7.778], [5.481, 5.777, 12.744], [9.041, 8.372, 6.128], [3.776, 0.056, 14.849], [1.845, 1.586, 6.459], [7.978, 8.172, 12.309], [5.596, 4.886, 7.503], [5.193, 2.238, 11.648], [6.939, 10.094, 9.181], [3.397, 1.702, 6.05], [0.061, 8.986, 12.602], [3.217, 5.222, 8.243], [0.969, 8.95, 8.117], [6.674, 5.241, 5.242], [6.456, 7.8, 24.331], [9.243, 2.625, 21.105], [10.412, 6.061, 24.705], [1.332, 5.803, 20.538], [8.09, 9.644, 18.997], [6.51, 9.912, 20.279], [2.354, 9.557, 24.752], [5.159, 9.548, 24.701], [2.672, 4.302, 22.928], [10.453, 4.313, 22.741], [1.335, 9.642, 20.925], [6.662, 2.497, 20.841], [2.354, 6.051, 24.746], [7.928, 0.803, 22.94], [6.454, 0.8, 24.328], [7.6, 9.553, 24.758], [0.149, 4.146, 20.674], [10.459, 0.804, 22.744], [7.178, 7.78, 19.151], [10.404, 2.564, 24.695], [2.678, 0.802, 22.937], [4.262, 7.713, 19.193], [5.209, 7.794, 22.743], [7.931, 7.807, 22.947], [2.877, 6.198, 19.287], [6.779, 4.436, 19.08], [9.028, 0.936, 19.237], [5.202, 4.299, 22.735], [2.348, 2.556, 24.747], [1.755, 7.852, 19.24], [5.251, 0.997, 20.68], [9.304, 9.273, 20.74], [2.748, 9.607, 19.333], [10.461, 7.818, 22.752], [2.219, 5.692, 17.44], [7.925, 4.308, 22.935], [3.792, 6.051, 23.218], [7.595, 2.553, 24.746], [9.043, 6.057, 23.231], [1.205, 4.305, 24.324], [7.984, 2.723, 19.303], [5.208, 0.796, 22.74], [9.843, 7.105, 18.959], [5.157, 6.044, 24.697], [5.628, 7.965, 20.566], [1.242, 0.324, 18.62], [0.296, 7.816, 20.681], [8.022, 5.982, 19.529], [5.153, 2.552, 24.694], [8.651, 6.429, 17.027], [3.956, 3.794, 18.936], [1.21, 7.807, 24.335], [1.205, 0.806, 24.329], [3.989, 5.796, 20.99], [3.794, 9.552, 23.223], [7.6, 6.05, 24.756], [9.038, 2.557, 23.221], [6.526, 6.106, 20.931], [10.41, 9.565, 24.715], [3.789, 2.553, 23.217], [4.165, 2.656, 21.239], [9.338, 4.27, 19.097], [4.106, 9.619, 21.042], [2.483, 0.46, 16.356], [7.134, 4.404, 14.102], [6.45, 4.301, 24.323], [0.253, 0.831, 20.362], [9.047, 9.557, 23.235], [2.679, 7.805, 22.94], [5.379, 4.262, 20.649], [0.614, 5.272, 15.512], [9.283, 6.092, 21.144], [0.54, 7.452, 16.717], [6.015, 3.582, 11.917], [9.236, 8.908, 17.422], [9.717, 1.404, 13.259], [6.457, 1.463, 15.4], [9.671, 7.467, 17.447], [3.169, 9.556, 17.357], [1.234, 2.568, 20.379], [5.644, 1.99, 18.58], [3.447, 2.123, 17.075], [8.061, 2.405, 17.164], [7.243, 0.059, 17.381], [1.542, 6.242, 16.159], [2.106, 8.064, 13.218], [3.619, 1.148, 19.344], [2.496, 6.989, 15.287], [10.46, 2.575, 15.355], [6.623, 4.736, 12.77], [4.15, 2.336, 18.421], [10.119, 1.228, 14.829], [8.923, 4.343, 15.808], [0.788, 0.25, 15.081], [7.521, 1.172, 16.364], [8.842, 0.607, 15.497], [7.734, 5.26, 11.815]]}, "structure_after_r2SCAN": {"cell_angstrom": [10.5, 10.5, 30.0], "elements": "O Si O O O O O O Si Si O O O Si O O O Si O O Si O O O Si Si O Si Si Si Si O O O O O O Si Si O Si O Si O O O O O Si Si O O O Si O O O Si O O Si O Si O O Si Si O O O O O Hf O O O Hf O O O O O O O O O Hf O Hf O O O O O O O Hf O O O O O Hf O Hf O O O Hf O Hf Hf Hf O O O Hf O Hf Hf O O O Hf Hf O Hf O Hf O O Hf O O O Hf O Hf Hf Hf O Hf O O O O O O O P O O O O O O P Sr O O O P P P Sr O P O O", "tags": "1100001100011111010100011011000110001000100101011100010010010101011010002121112222112222121221221112211112122222121211112112212221221111121221111111111111111111111111111", "positions_angstrom": [[10.054, 3.849, 12.245], [0.768, 1.163, 9.352], [7.84, 9.416, 5.71], [8.157, 5.403, 7.5], [1.144, 0.239, 5.957], [3.814, 4.537, 5.698], [7.107, 9.636, 10.575], [7.704, 0.898, 8.519], [5.002, 1.686, 6.232], [2.759, 5.348, 6.66], [5.724, 2.92, 5.487], [3.755, 2.34, 10.964], [5.852, 9.429, 13.005], [4.918, 0.219, 13.569], [5.502, 1.558, 12.836], [6.12, 7.477, 11.26], [7.448, 3.324, 9.008], [9.389, 5.128, 11.472], [1.737, 1.59, 8.079], [3.685, 10.524, 12.178], [8.158, 5.497, 5.872], [0.932, 2.723, 5.759], [3.029, 6.828, 6.079], [9.313, 4.921, 9.868], [9.834, 8.151, 11.745], [9.995, 9.21, 8.762], [9.664, 8.512, 10.137], [0.175, 2.354, 12.036], [6.322, 9.556, 6.276], [4.019, 7.942, 6.694], [8.679, 4.283, 8.55], [5.159, 5.531, 10.053], [10.081, 6.517, 11.801], [1.177, 5.092, 6.559], [6.14, 9.698, 7.894], [0.122, 8.522, 5.714], [1.704, 2.004, 12.424], [4.744, 5.787, 8.556], [5.435, 4.437, 5.941], [9.903, 0.354, 8.812], [4.897, 6.428, 11.425], [5.652, 0.36, 5.616], [0.051, 3.935, 6.337], [3.486, 6.99, 11.644], [9.838, 3.474, 7.732], [5.981, 1.39, 10.157], [8.956, 8.503, 7.75], [1.886, 0.449, 10.296], [2.755, 1.133, 11.505], [6.602, 2.049, 8.808], [4.578, 7.365, 8.131], [5.369, 8.294, 5.862], [9.338, 4.465, 5.383], [6.838, 8.721, 11.959], [8.583, 6.984, 5.472], [2.973, 9.179, 6.604], [10.537, 2.185, 10.407], [1.333, 9.26, 6.561], [5.412, 1.902, 7.778], [5.461, 5.489, 12.698], [9.041, 8.372, 6.128], [3.673, 0.046, 14.588], [1.845, 1.586, 6.459], [8.345, 8.416, 12.433], [5.596, 4.886, 7.503], [5.286, 2.197, 11.433], [6.916, 10.186, 9.173], [3.397, 1.702, 6.05], [0.501, 8.942, 12.37], [3.217, 5.222, 8.243], [0.969, 8.95, 8.117], [6.674, 5.241, 5.242], [6.594, 7.383, 23.642], [9.383, 2.179, 20.4], [10.551, 5.644, 24.016], [1.47, 5.378, 19.873], [8.192, 9.168, 18.417], [6.615, 9.479, 19.646], [2.493, 9.14, 24.063], [5.298, 9.132, 24.012], [2.811, 3.885, 22.239], [10.592, 3.896, 22.052], [1.423, 9.248, 20.204], [6.793, 2.036, 20.127], [2.493, 5.634, 24.057], [8.067, 0.386, 22.251], [6.593, 0.383, 23.639], [7.739, 9.136, 24.069], [0.261, 3.748, 19.979], [10.598, 0.387, 22.055], [7.242, 7.347, 18.498], [10.543, 2.147, 24.006], [2.817, 0.385, 22.248], [4.34, 7.312, 18.458], [5.348, 7.377, 22.054], [8.07, 7.39, 22.258], [2.997, 5.755, 18.61], [6.9, 3.997, 18.393], [9.119, 0.502, 18.5], [5.34, 3.882, 22.046], [2.487, 2.139, 24.058], [1.847, 7.413, 18.56], [5.331, 0.56, 19.99], [9.415, 8.88, 20.099], [2.845, 9.134, 18.666], [10.6, 7.401, 22.063], [2.212, 5.212, 16.831], [8.064, 3.891, 22.246], [3.931, 5.634, 22.529], [7.734, 2.136, 24.057], [9.182, 5.64, 22.542], [1.343, 3.888, 23.636], [8.096, 2.288, 18.638], [5.346, 0.379, 22.051], [9.915, 6.766, 18.283], [5.296, 5.628, 24.008], [5.686, 7.485, 19.884], [1.271, -0.033, 17.913], [0.418, 7.388, 20.006], [8.13, 5.558, 18.835], [5.292, 2.135, 24.005], [8.667, 6.002, 16.428], [3.938, 3.503, 18.411], [1.349, 7.39, 23.646], [1.344, 0.389, 23.64], [4.173, 5.49, 20.313], [3.933, 9.136, 22.534], [7.739, 5.633, 24.067], [9.177, 2.14, 22.532], [6.671, 5.653, 20.255], [10.549, 9.148, 24.026], [3.928, 2.136, 22.528], [4.311, 2.241, 20.552], [9.453, 3.828, 18.376], [4.213, 9.173, 20.34], [2.21, 0.223, 16.048], [7.02, 3.904, 13.909], [6.589, 3.884, 23.634], [0.321, 0.453, 19.718], [9.186, 9.14, 22.546], [2.818, 7.388, 22.251], [5.513, 3.846, 19.969], [0.645, 4.666, 14.926], [9.422, 5.66, 20.437], [0.54, 6.945, 15.979], [6.232, 3.516, 11.471], [9.273, 8.494, 16.704], [9.822, 1.33, 13.042], [6.2, 0.647, 14.88], [9.708, 7.055, 16.759], [3.083, 9.176, 16.685], [1.342, 2.165, 19.688], [5.54, 1.68, 17.952], [3.237, 1.926, 16.613], [7.782, 1.913, 16.471], [7.143, -0.478, 16.839], [1.558, 5.683, 15.51], [2.539, 8.36, 13.294], [3.596, 0.743, 18.749], [2.539, 6.36, 14.621], [10.447, 1.921, 15.437], [6.646, 4.505, 12.627], [4.047, 2.019, 17.891], [10.076, 0.784, 14.532], [8.97, 3.866, 15.37], [0.664, -0.287, 14.65], [7.373, 0.594, 15.806], [8.666, 0.165, 14.878], [7.838, 5.273, 11.978]]}, "run_times": ["melt and quench of 2 cells with the learned potential PET-MAD, 64 runs (169 atoms): 3,320 to 8,867 s each on 4 vCPUs (AMD EPYC).", "r²SCAN relaxation, 127 runs (169 atoms): 142 to 1,340 s each on 16 vCPUs (AMD EPYC, Intel Xeon).", "HSE06 single point, 4 runs (169 atoms): 420 to 1,516 s each on 16 vCPUs (AMD EPYC, Intel Xeon)."]}